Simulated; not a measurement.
{"material": "amorphous SiO₂/largely crystalline HfO₂ with an oxide layer of 50% Nb and 50% Y", "family": "dipole layers between amorphous silica and largely crystalline hafnia", "design": {"dopant": "Nb", "codopant": "Y", "share": 50}, "added_cations_1e14_per_cm2": {"Nb": 3.63, "Y": 3.63}, "method": "Learned potentials made this structure. NEP89 quenched the two films, and PET-MAD relaxed them, and then, with every mass set to 25 u, melted the middle of the stack at 5000 K, held it at 3200 K for 4.5 ps, cooled it to 1400 K in 9 ps and then to 100 K, and relaxed it. r²SCAN at 500 eV (PAW, Γ point, dipole correction) then relaxed it for up to 12 steps, towards 0.12 eV/Å. Atoms tagged 0 stayed where the potentials put them, and those tagged 2 moved as one body. The undoped stacks' and crystalline oxides' values were calculated beforehand in the DFT code, with the same PAW files. A threshold shift is the vacuum step of a blank, which is the same stack with a layer of HfO₂, less this stack's.", "check_against_measurements": "This method missed its check: for six elements, differences between mean shifts were 0.32 V off, where 0.25 was allowed and predicting no change gives 0.44. That supports a large change's direction, and not its size. The other quantities are unchecked. No measured shift was compared for Nb. Measured with Y alone, in other stacks: −0.14 V for 0.1 nm of its oxide, and −0.22 V for 0.7 nm (Zheng et al., IEEE Transactions on Electron Devices, 2022).", "limits": "There is no silicon channel, gate metal or fixed charge, and the layer was put at the interface by hand. The potentials have no explicit long-range electrostatics. PET-MAD's energies favour large dipoles more than r²SCAN's do, so it probably exaggerates differences between layers. The slab's free faces can set its gap. The melt's height is fixed by an assumed volume for each oxide, which the added thickness mostly repeats.", "note": "This is one small glass. Its step scatters from glass to glass by 0.6 to 1.2 V, depending on the layer, so only the mean of many is a prediction. A state's shares are as the DFT code divides it among the atoms, and another division would give other shares.", "zero_of_the_shifts": "The blank only adds HfO₂ to HfO₂, which should shift nothing, yet its vacuum step lies 0.26 ± 0.05 V from that of the stack with no layer, for an unknown cause. So the zero of these shifts is unsure by about that much, and those from the blank were mostly more negative than the measured ones. This layer's mean shift is negative from the blank and positive from the stack with no layer, so the calculation doesn't show which way it moves a threshold.", "threshold_shift_of_all_cells_V": {"mean": -0.158, "standard_error": 0.061, "cells": 126, "mean_from_the_stack_with_no_layer": 0.104}, "r2SCAN": {"vacuum_step_hafnia_less_silica_eV": -2.052, "slab_gap_eV": 3.289, "highest_filled_state_shares": {"O": 0.95, "Si": 0.02, "Hf": 0.0, "Nb": 0.0, "Y": 0.03}, "lowest_empty_state_shares": {"O": 0.33, "Si": 0.0, "Hf": 0.07, "Nb": 0.59, "Y": 0.01}, "threshold_shift_V": 0.756, "largest_force_left_eV_per_angstrom": 0.105, "dopants": {"Nb": {"effective_coordination_number": 4.58, "oxygen_bond_angstrom": 1.914, "share_of_its_oxygens_on_Si": 0.1, "share_of_its_oxygens_on_Hf": 0.76}, "Y": {"effective_coordination_number": 4.98, "oxygen_bond_angstrom": 2.235, "share_of_its_oxygens_on_Si": 0.33, "share_of_its_oxygens_on_Hf": 0.57}}, "Si_O_Si_bridges": 43, "oxygens_on_one_Si": 10, "O_O_bonds": 0}, "structure_from_the_learned_potentials": {"cell_angstrom": [10.5, 10.5, 29.0], "elements": "O O Si O O O O Si O O O Si O O O Si O Si Si O O O O O O O Si O Si Si O O O Si O O Si O Si O Si O O O O Si O O Si O Si O O O O Si O O Si O O Si Si O O Si Si O Si Si O O O O Hf O O O O O O O O O Hf Hf O Hf Hf O O Hf O Hf O O O Hf O Hf Hf O O O O O O Hf Hf O O O Hf Hf O O Hf O Hf O O Hf O O O Hf O O O O Hf Hf O Hf O O O Hf O O O O Hf Hf Nb O O O O Nb O O Nb O O Y Y Y O O O O O Nb O O Y O", "tags": "100010011000011001001011001001101010111110011001111100111000010011110011221211122212221211122112112121212221221112121211222212211112221121112121111111111111111111111111", "positions_angstrom": [[6.412, 9.109, 9.765], [10.329, 9.98, 5.312], [3.38, 1.358, 6.015], [6.757, 5.049, 8.209], [0.902, 9.305, 9.651], [6.169, 8.656, 5.512], [4.841, 9.188, 7.694], [3.602, 6.335, 10.928], [8.047, 2.381, 11.897], [3.032, 5.545, 5.087], [8.821, 7.913, 5.388], [7.364, 7.682, 6.055], [7.902, 3.769, 6.24], [7.92, 7.16, 10.169], [3.882, 9.712, 9.997], [0.332, 0.782, 6.13], [10.494, 8.426, 7.42], [4.364, 2.036, 8.957], [10.331, 9.633, 8.51], [9.469, 2.91, 8.236], [10.437, 2.788, 10.887], [4.723, 3.605, 8.836], [3.032, 4.876, 11.252], [5.592, 0.962, 8.984], [10.488, 4.592, 6.532], [1.016, 7.548, 5.121], [10.089, 3.674, 9.551], [3.54, 8.05, 5.749], [9.413, 3.357, 6.676], [6.797, 3.425, 12.182], [9.958, 3.249, 13.655], [0.295, 0.471, 7.734], [9.02, 4.756, 10.093], [10.304, 8.426, 5.79], [8.211, 3.112, 16.544], [1.853, 0.997, 5.695], [1.059, 7.925, 10.466], [0.547, 6.816, 14.266], [3.467, 0.178, 11.203], [10.109, 0.853, 12.648], [1.167, 0.506, 12.904], [9.912, 2.078, 5.808], [6.963, 6.157, 5.752], [6.468, 4.238, 10.785], [0.908, 4.452, 8.993], [3.625, 4.202, 5.853], [1.872, 6.428, 7.252], [2.486, 7.275, 10.195], [7.697, 8.388, 9.15], [4.846, 6.094, 9.843], [5.72, 4.779, 9.457], [1.881, 0.153, 11.516], [3.558, 1.579, 7.622], [3.666, 2.724, 5.164], [5.449, 2.716, 12.626], [5.199, 9.875, 9.084], [4.17, 10.306, 12.589], [4.324, 0.111, 5.548], [2.386, 6.914, 5.769], [5.187, 4.408, 6.221], [7.48, 7.823, 7.655], [9.165, 6.258, 10.629], [4.714, 9.126, 6.093], [2.556, 3.998, 7.077], [10.448, 6.896, 9.897], [10.154, 7.456, 13.113], [9.611, 2.364, 12.264], [3.632, 1.723, 10.456], [6.7, 4.818, 6.598], [1.29, 4.928, 7.488], [2.618, 3.371, 16.62], [8.839, 9.55, 9.112], [6.429, 5.81, 23.849], [1.178, 8.564, 22.088], [2.82, 3.412, 18.704], [1.17, 5.837, 21.897], [1.17, 4.995, 18.189], [1.199, 7.61, 18.226], [2.984, 7.227, 19.948], [4.682, 8.566, 22.076], [4.681, 0.591, 21.891], [6.429, 0.56, 23.844], [5.982, 7.754, 14.062], [2.926, 5.812, 23.843], [9.931, 9.684, 22.386], [8.177, 1.847, 23.481], [6.438, 7.269, 19.959], [8.177, 7.096, 23.478], [1.302, 0.786, 19.817], [2.896, 9.912, 20.154], [9.366, 6.301, 12.238], [4.678, 1.849, 23.475], [4.677, 3.315, 22.086], [6.497, 8.706, 18.448], [8.256, 4.981, 18.209], [9.928, 8.249, 23.913], [3.948, 7.136, 12.284], [8.066, 0.792, 19.849], [6.426, 8.252, 23.9], [4.728, 6.102, 19.719], [4.678, 7.101, 23.47], [9.97, 7.36, 20.077], [6.426, 3.002, 23.91], [6.373, 4.743, 20.116], [1.174, 3.312, 22.085], [9.926, 5.807, 23.849], [8.184, 8.561, 22.088], [9.87, 8.775, 18.567], [9.924, 4.431, 22.378], [9.925, 3.0, 23.906], [8.213, 10.068, 18.321], [9.965, 4.744, 20.163], [8.194, 6.149, 19.801], [2.925, 4.432, 22.378], [9.995, 10.19, 20.197], [2.932, 8.251, 23.899], [3.071, 8.675, 18.464], [9.932, 0.559, 23.857], [1.267, 3.059, 15.007], [6.882, 8.81, 16.386], [2.926, 3.001, 23.905], [2.931, 9.684, 22.374], [8.184, 0.586, 21.9], [4.68, 5.836, 21.893], [10.267, 8.776, 16.412], [1.177, 1.848, 23.477], [2.933, 0.56, 23.842], [3.028, 1.902, 20.155], [8.224, 6.185, 15.482], [4.504, 2.238, 18.261], [9.856, 3.757, 18.126], [6.428, 4.433, 22.38], [8.175, 3.308, 22.086], [1.175, 7.098, 23.477], [0.8, 1.34, 15.916], [0.968, 2.441, 18.742], [8.176, 5.836, 21.896], [1.167, 6.176, 19.828], [1.206, 10.166, 18.127], [6.372, 9.953, 20.217], [1.174, 0.589, 21.896], [3.196, 6.392, 15.865], [6.435, 9.684, 22.375], [8.513, 4.256, 14.992], [7.532, 7.843, 14.967], [10.483, 4.365, 15.986], [5.706, 4.344, 15.902], [2.89, 4.705, 20.268], [7.36, 4.328, 13.401], [1.139, 9.988, 16.033], [6.354, 1.919, 19.807], [8.968, 8.402, 13.769], [3.929, 4.698, 15.951], [0.641, 8.199, 12.031], [2.76, 9.093, 16.304], [6.502, 3.532, 18.08], [0.977, 6.464, 16.286], [3.937, 8.49, 13.788], [4.747, 7.573, 18.154], [4.715, 10.1, 18.324], [4.324, 4.847, 18.081], [8.829, 2.372, 19.073], [1.873, 1.907, 13.397], [4.722, 0.929, 19.684], [2.939, 4.117, 14.328], [1.436, 9.895, 14.082], [3.454, 3.19, 12.332], [8.271, 7.582, 18.281]]}, "structure_after_r2SCAN": {"cell_angstrom": [10.5, 10.5, 29.0], "elements": "O O Si O O O O Si O O O Si O O O Si O Si Si O O O O O O O Si O Si Si O O O Si O O Si O Si O Si O O O O Si O O Si O Si O O O O Si O O Si O O Si Si O O Si Si O Si Si O O O O Hf O O O O O O O O O Hf Hf O Hf Hf O O Hf O Hf O O O Hf O Hf Hf O O O O O O Hf Hf O O O Hf Hf O O Hf O Hf O O Hf O O O Hf O O O O Hf Hf O Hf O O O Hf O O O O Hf Hf Nb O O O O Nb O O Nb O O Y Y Y O O O O O Nb O O Y O", "tags": "100010011000011001001011001001101010111110011001111100111000010011110011221211122212221211122112112121212221221112121211222212211112221121112121111111111111111111111111", "positions_angstrom": [[6.411, 9.108, 9.763], [10.329, 9.98, 5.312], [3.38, 1.358, 6.015], [6.757, 5.049, 8.209], [0.96, 9.338, 9.595], [6.169, 8.656, 5.512], [4.841, 9.188, 7.694], [3.668, 6.4, 10.858], [8.106, 2.505, 11.939], [3.032, 5.545, 5.087], [8.821, 7.913, 5.388], [7.364, 7.682, 6.055], [7.902, 3.769, 6.24], [7.956, 7.181, 10.176], [3.886, 9.762, 9.974], [0.332, 0.782, 6.13], [10.494, 8.426, 7.42], [4.408, 2.037, 8.916], [10.331, 9.633, 8.51], [9.469, 2.91, 8.236], [10.474, 2.824, 10.842], [4.723, 3.605, 8.836], [3.095, 4.951, 11.201], [5.636, 0.964, 8.929], [10.488, 4.592, 6.532], [1.016, 7.548, 5.121], [10.089, 3.707, 9.53], [3.54, 8.05, 5.749], [9.413, 3.357, 6.676], [6.863, 3.54, 12.216], [10.086, 3.528, 13.53], [0.295, 0.471, 7.734], [9.043, 4.796, 10.126], [10.304, 8.426, 5.79], [8.41, 3.574, 16.379], [1.853, 0.997, 5.695], [1.149, 7.95, 10.376], [0.638, 7.038, 14.195], [3.464, 0.251, 11.153], [10.164, 1.045, 12.704], [1.244, 0.749, 12.816], [9.912, 2.078, 5.808], [6.963, 6.157, 5.752], [6.399, 4.216, 10.787], [0.907, 4.482, 8.991], [3.625, 4.202, 5.853], [1.872, 6.428, 7.252], [2.568, 7.309, 10.075], [7.7, 8.392, 9.148], [4.906, 6.14, 9.785], [5.717, 4.785, 9.435], [1.87, 0.337, 11.407], [3.558, 1.579, 7.622], [3.666, 2.724, 5.164], [5.591, 2.809, 12.818], [5.213, 9.885, 9.07], [4.135, 10.414, 12.553], [4.324, 0.111, 5.548], [2.386, 6.914, 5.769], [5.187, 4.408, 6.221], [7.48, 7.823, 7.655], [9.225, 6.311, 10.622], [4.714, 9.126, 6.093], [2.556, 3.998, 7.077], [10.504, 6.929, 9.867], [10.273, 7.644, 13.009], [9.676, 2.529, 12.246], [3.726, 1.77, 10.427], [6.7, 4.818, 6.598], [1.29, 4.928, 7.488], [2.737, 3.857, 16.443], [8.849, 9.55, 9.13], [6.579, 6.372, 23.644], [1.329, 9.126, 21.884], [2.965, 3.927, 18.508], [1.321, 6.398, 21.692], [1.336, 5.483, 18.007], [1.339, 8.086, 18.061], [3.136, 7.75, 19.772], [4.833, 9.127, 21.872], [4.831, 1.152, 21.687], [6.579, 1.121, 23.64], [6.148, 8.025, 13.868], [3.076, 6.373, 23.638], [10.082, 10.245, 22.181], [8.327, 2.408, 23.277], [6.572, 7.79, 19.735], [8.328, 7.657, 23.274], [1.451, 1.296, 19.615], [3.067, 10.457, 19.97], [9.473, 6.431, 12.227], [4.829, 2.41, 23.271], [4.828, 3.876, 21.882], [6.634, 9.207, 18.208], [8.427, 5.487, 18.013], [10.079, 8.81, 23.709], [4.032, 7.224, 12.19], [8.203, 1.296, 19.64], [6.577, 8.813, 23.696], [4.871, 6.61, 19.493], [4.829, 7.662, 23.266], [10.105, 7.883, 19.895], [6.577, 3.562, 23.705], [6.52, 5.269, 19.912], [1.325, 3.873, 21.881], [10.076, 6.368, 23.644], [8.335, 9.122, 21.884], [9.995, 9.269, 18.377], [10.074, 4.992, 22.174], [10.075, 3.56, 23.702], [8.345, 10.573, 18.109], [10.121, 5.27, 19.973], [8.333, 6.663, 19.591], [3.075, 4.994, 22.174], [10.135, 10.722, 19.992], [3.082, 8.812, 23.695], [3.21, 9.174, 18.296], [10.082, 1.12, 23.653], [1.417, 3.438, 14.821], [6.993, 9.242, 16.166], [3.076, 3.562, 23.701], [3.082, 10.245, 22.17], [8.334, 1.146, 21.696], [4.83, 6.397, 21.688], [10.364, 9.23, 16.253], [1.327, 2.409, 23.273], [3.083, 1.121, 23.638], [3.173, 2.426, 19.95], [8.304, 6.572, 15.314], [4.646, 2.741, 18.048], [10.002, 4.236, 17.911], [6.579, 4.994, 22.176], [8.325, 3.869, 21.881], [1.326, 7.659, 23.273], [0.991, 1.738, 15.761], [1.102, 2.941, 18.56], [8.326, 6.397, 21.692], [1.304, 6.689, 19.636], [1.386, 10.633, 17.959], [6.508, 10.482, 20.008], [1.324, 1.15, 21.692], [3.456, 6.779, 15.474], [6.585, 10.245, 22.17], [8.701, 4.667, 14.798], [7.672, 8.231, 14.775], [10.67, 4.771, 15.808], [5.888, 4.665, 15.73], [3.05, 5.235, 20.065], [7.472, 4.594, 13.275], [1.274, 10.383, 15.882], [6.491, 2.433, 19.604], [9.13, 8.678, 13.567], [4.132, 5.05, 15.704], [0.82, 8.281, 11.942], [2.858, 9.398, 16.159], [6.689, 4.009, 17.895], [1.275, 6.874, 16.146], [4.04, 8.553, 13.733], [4.873, 8.061, 17.939], [4.842, 10.599, 18.107], [4.458, 5.346, 17.842], [8.936, 2.895, 18.885], [1.963, 2.159, 13.26], [4.859, 1.436, 19.467], [3.158, 4.355, 14.135], [1.525, 10.144, 13.98], [3.65, 3.262, 12.219], [8.412, 8.084, 18.083]]}, "run_times": ["melt and quench of 2 cells with the learned potential PET-MAD, 64 runs (168 atoms): 2,430 to 6,181 s each on 4 vCPUs (AMD EPYC, Intel Xeon).", "r²SCAN relaxation, 128 runs (168 atoms): 105 to 1,023 s each on 16 vCPUs (AMD EPYC, Intel Xeon).", "HSE06 single point, 4 runs (168 atoms): 433 to 1,474 s each on 16 vCPUs (AMD EPYC, Intel Xeon)."]}